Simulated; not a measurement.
{"material": "amorphous SiO₂/largely crystalline HfO₂ with an oxide layer of Ta", "family": "dipole layers between amorphous silica and largely crystalline hafnia", "design": {"dopant": "Ta", "codopant": null, "share": 50}, "added_cations_1e14_per_cm2": {"Ta": 7.26}, "method": "Learned potentials made this structure. NEP89 quenched the two films, and PET-MAD relaxed them, and then, with every mass set to 25 u, melted the middle of the stack at 5000 K, held it at 3200 K for 4.5 ps, cooled it to 1400 K in 9 ps and then to 100 K, and relaxed it. r²SCAN at 500 eV (PAW, Γ point, dipole correction) then relaxed it for up to 12 steps, towards 0.12 eV/Å. Atoms tagged 0 stayed where the potentials put them, and those tagged 2 moved as one body. The undoped stacks' and crystalline oxides' values were calculated beforehand in the DFT code, with the same PAW files. A threshold shift is the vacuum step of a blank, which is the same stack with a layer of HfO₂, less this stack's.", "check_against_measurements": "This method missed its check: for six elements, differences between mean shifts were 0.32 V off, where 0.25 was allowed and predicting no change gives 0.44. That supports a large change's direction, and not its size. The other quantities are unchecked.", "limits": "There is no silicon channel, gate metal or fixed charge, and the layer was put at the interface by hand. The potentials have no explicit long-range electrostatics. PET-MAD's energies favour large dipoles more than r²SCAN's do, so it probably exaggerates differences between layers. The slab's free faces can set its gap. The melt's height is fixed by an assumed volume for each oxide, which the added thickness mostly repeats.", "note": "This is one small glass. Its step scatters from glass to glass by 0.6 to 1.2 V, depending on the layer, so only the mean of many is a prediction. A state's shares are as the DFT code divides it among the atoms, and another division would give other shares.", "zero_of_the_shifts": "The blank only adds HfO₂ to HfO₂, which should shift nothing, yet its vacuum step lies 0.26 ± 0.05 V from that of the stack with no layer, for an unknown cause. So the zero of these shifts is unsure by about that much, and those from the blank were mostly more negative than the measured ones. This layer's mean shift is negative from the blank and positive from the stack with no layer, so the calculation doesn't show which way it moves a threshold.", "threshold_shift_of_all_cells_V": {"mean": -0.119, "standard_error": 0.067, "cells": 127, "mean_from_the_stack_with_no_layer": 0.142}, "r2SCAN": {"vacuum_step_hafnia_less_silica_eV": -2.019, "slab_gap_eV": 4.129, "highest_filled_state_shares": {"O": 0.96, "Si": 0.01, "Hf": 0.0, "Ta": 0.02}, "lowest_empty_state_shares": {"O": 0.36, "Si": 0.0, "Hf": 0.14, "Ta": 0.49}, "threshold_shift_V": 0.242, "largest_force_left_eV_per_angstrom": 0.111, "dopants": {"Ta": {"effective_coordination_number": 5.0, "oxygen_bond_angstrom": 1.936, "share_of_its_oxygens_on_Si": 0.3, "share_of_its_oxygens_on_Hf": 0.52}}, "Si_O_Si_bridges": 43, "oxygens_on_one_Si": 10, "O_O_bonds": 0}, "structure_from_the_learned_potentials": {"cell_angstrom": [10.5, 10.5, 30.0], "elements": "O O Si O Si Si Si O O O O Si O O O O O O O Si O Si O Si O Si Si O O Si O Si O O O O O Si O O Si O Si Si O O Si O O O O Si Si O O O Si O Si O O O O O O O O Si O Si Si O O O O O Hf O O Hf Hf Hf O O Hf O O O O O Hf O O Hf Hf Hf Hf O O O O O Hf O Hf O O O Hf O O O O O O O Hf Hf Hf Hf Hf O Hf Hf O O O O O O Hf O O Hf O O O Hf O O Hf O O O O O Ta O O Ta Ta O O O Ta Ta O O O O O O O O Ta O O Ta O Ta O O", "tags": "1010111001001001011010101001001001000011101110100000010011100111011000101121211111112112222112121211112112212112222211111121211111112111122111111111111111111111111111111111", "positions_angstrom": [[3.666, 1.464, 9.995], [4.858, 1.587, 7.579], [5.039, 6.926, 9.414], [4.294, 5.002, 6.657], [0.637, 3.383, 11.837], [3.426, 2.39, 11.321], [1.471, 8.53, 13.186], [9.667, 4.363, 6.062], [8.791, 8.791, 8.205], [0.774, 4.693, 12.844], [9.619, 6.216, 7.725], [8.195, 3.984, 6.682], [4.356, 6.058, 10.574], [8.882, 0.385, 5.11], [7.023, 5.058, 6.326], [10.026, 3.591, 10.633], [2.601, 3.229, 5.846], [6.105, 5.611, 12.44], [7.761, 2.349, 10.457], [2.325, 1.642, 5.947], [0.2, 8.245, 12.224], [7.65, 1.052, 5.956], [2.975, 8.651, 12.531], [9.894, 7.629, 8.461], [5.663, 8.822, 12.357], [5.708, 5.776, 6.914], [1.197, 8.036, 6.186], [8.827, 6.308, 12.404], [0.794, 8.129, 7.783], [0.125, 5.529, 6.631], [5.968, 8.137, 9.915], [8.999, 10.402, 8.211], [2.305, 1.253, 7.55], [3.502, 5.427, 12.919], [0.942, 1.291, 5.204], [7.701, 0.554, 7.508], [5.988, 5.991, 8.502], [3.509, 1.893, 8.456], [6.784, 0.04, 10.718], [8.137, 8.53, 11.431], [4.657, 5.103, 11.841], [0.524, 9.231, 5.333], [6.63, 8.986, 11.1], [4.392, 8.739, 13.305], [6.42, 2.251, 16.491], [8.339, 3.732, 8.279], [7.666, 5.191, 12.173], [3.242, 3.494, 8.466], [4.696, 9.592, 7.022], [5.389, 7.23, 6.252], [7.774, 2.646, 5.903], [4.857, 0.524, 6.321], [4.173, 8.086, 6.93], [7.751, 4.888, 10.581], [3.883, 7.493, 8.424], [3.593, 0.827, 5.338], [8.539, 3.647, 9.908], [1.564, 7.173, 14.123], [9.416, 7.56, 11.534], [1.544, 5.079, 7.291], [6.196, 0.616, 5.423], [8.879, 0.654, 12.298], [4.617, 3.512, 11.504], [9.933, 7.244, 10.03], [0.556, 6.672, 5.565], [9.247, 0.377, 9.722], [8.678, 1.723, 14.832], [10.387, 0.167, 5.69], [2.803, 8.039, 6.069], [2.924, 4.26, 7.061], [8.179, 0.856, 10.861], [10.269, 0.291, 7.301], [4.941, 2.86, 21.618], [8.367, 1.066, 22.068], [5.99, 4.603, 23.066], [1.88, 2.861, 18.266], [1.715, 6.349, 24.043], [5.046, 6.325, 21.284], [9.003, 4.859, 18.383], [1.74, 6.236, 19.98], [5.9, 6.53, 19.17], [3.313, 1.305, 18.226], [1.73, 8.168, 17.148], [5.236, 7.081, 17.136], [9.4, 1.101, 23.82], [7.325, 9.805, 20.387], [4.326, 9.993, 17.445], [5.988, 1.102, 23.073], [8.186, 2.85, 24.167], [3.045, 8.101, 24.004], [6.878, 6.355, 22.448], [4.28, 3.143, 17.84], [0.419, 4.765, 20.747], [1.715, 9.846, 24.046], [3.921, 8.203, 22.178], [6.879, 2.852, 22.448], [1.582, 2.971, 20.268], [8.184, 6.345, 24.163], [7.917, 3.927, 13.166], [7.573, 6.364, 20.44], [6.696, 9.941, 16.387], [10.44, 7.336, 19.593], [9.402, 4.601, 23.808], [9.171, 9.535, 14.651], [6.234, 2.736, 18.45], [3.041, 1.099, 23.994], [10.464, 2.843, 23.104], [6.236, 4.712, 18.632], [6.879, 9.853, 22.451], [8.339, 4.59, 22.11], [2.537, 6.476, 22.072], [8.184, 9.847, 24.174], [10.463, 6.348, 23.107], [10.462, 9.847, 23.116], [5.988, 8.103, 23.075], [0.675, 4.596, 24.88], [3.974, 4.572, 22.124], [3.912, 1.067, 22.107], [6.188, 9.903, 18.503], [9.057, 4.281, 20.214], [2.834, 4.568, 17.407], [7.385, 8.008, 18.392], [9.4, 8.101, 23.816], [8.681, 8.148, 19.996], [3.043, 4.603, 23.992], [2.88, 1.371, 20.254], [2.585, 9.793, 22.234], [2.338, 8.232, 19.665], [5.205, 1.116, 19.14], [3.618, 1.388, 15.811], [8.343, 8.555, 16.122], [4.96, 9.876, 21.639], [0.675, 1.101, 24.89], [8.76, 0.948, 20.052], [9.574, 6.887, 16.314], [1.624, 0.15, 18.222], [7.645, 1.01, 18.447], [1.714, 2.848, 24.041], [0.674, 8.095, 24.888], [8.398, 8.125, 22.054], [3.55, 8.127, 17.942], [2.935, 4.496, 20.331], [7.466, 2.846, 20.36], [2.451, 2.869, 22.209], [1.12, 4.716, 15.831], [4.539, 7.43, 14.235], [2.338, 1.568, 14.293], [9.977, 9.857, 20.026], [1.236, 10.042, 13.762], [5.453, 0.705, 15.467], [5.482, 6.33, 15.402], [7.115, 7.201, 15.232], [8.761, 4.151, 15.867], [3.272, 1.385, 12.583], [2.064, 5.306, 14.147], [0.727, 9.079, 18.489], [6.073, 4.566, 15.139], [6.154, 1.692, 14.106], [10.081, 2.471, 20.011], [3.526, 5.482, 15.724], [2.064, 3.242, 11.088], [0.73, 1.412, 15.238], [2.591, 3.353, 14.289], [9.613, 9.235, 17.55], [10.028, 5.227, 16.829], [0.522, 2.068, 12.81], [5.012, 8.419, 19.42], [7.437, 3.187, 14.875], [4.527, 9.961, 14.359], [9.9, 0.651, 13.937], [1.108, 5.42, 18.182], [3.527, 6.136, 18.618]]}, "structure_after_r2SCAN": {"cell_angstrom": [10.5, 10.5, 30.0], "elements": "O O Si O Si Si Si O O O O Si O O O O O O O Si O Si O Si O Si Si O O Si O Si O O O O O Si O O Si O Si Si O O Si O O O O Si Si O O O Si O Si O O O O O O O O Si O Si Si O O O O O Hf O O Hf Hf Hf O O Hf O O O O O Hf O O Hf Hf Hf Hf O O O O O Hf O Hf O O O Hf O O O O O O O Hf Hf Hf Hf Hf O Hf Hf O O O O O O Hf O O Hf O O O Hf O O Hf O O O O O Ta O O Ta Ta O O O Ta Ta O O O O O O O O Ta O O Ta O Ta O O", "tags": "1010111001001001011010101001001001000011101110100000010011100111011000101121211111112112222112121211112112212112222211111121211111112111122111111111111111111111111111111111", "positions_angstrom": [[3.589, 1.509, 10.024], [4.858, 1.587, 7.579], [4.99, 6.875, 9.414], [4.294, 5.002, 6.657], [0.505, 3.538, 11.806], [3.28, 2.464, 11.318], [1.266, 8.748, 13.14], [9.667, 4.363, 6.062], [8.791, 8.791, 8.205], [0.612, 4.906, 12.733], [9.619, 6.216, 7.725], [8.195, 3.984, 6.682], [4.174, 5.996, 10.475], [8.882, 0.385, 5.11], [7.023, 5.058, 6.326], [9.907, 3.689, 10.615], [2.601, 3.229, 5.846], [5.931, 5.752, 12.323], [7.666, 2.399, 10.429], [2.325, 1.642, 5.947], [0.011, 8.38, 12.201], [7.65, 1.052, 5.956], [2.758, 8.914, 12.462], [9.894, 7.629, 8.461], [5.472, 9.177, 12.308], [5.708, 5.776, 6.914], [1.197, 8.036, 6.186], [8.658, 6.39, 12.371], [0.794, 8.129, 7.783], [0.125, 5.529, 6.631], [5.87, 8.064, 10.023], [8.999, 10.402, 8.211], [2.305, 1.253, 7.55], [3.326, 5.547, 12.886], [0.942, 1.291, 5.204], [7.701, 0.554, 7.508], [5.988, 5.991, 8.502], [3.509, 1.893, 8.456], [6.716, 0.072, 10.532], [7.986, 8.617, 11.463], [4.481, 5.168, 11.82], [0.524, 9.231, 5.333], [6.495, 9.078, 11.078], [4.185, 8.994, 13.22], [5.995, 2.597, 16.415], [8.339, 3.732, 8.279], [7.483, 5.302, 12.103], [3.242, 3.494, 8.466], [4.696, 9.592, 7.022], [5.389, 7.23, 6.252], [7.774, 2.646, 5.903], [4.857, 0.524, 6.321], [4.173, 8.086, 6.93], [7.617, 4.942, 10.532], [3.883, 7.493, 8.424], [3.593, 0.827, 5.338], [8.433, 3.704, 9.898], [1.418, 7.415, 14.092], [9.264, 7.64, 11.512], [1.544, 5.079, 7.291], [6.196, 0.616, 5.423], [8.702, 0.735, 12.276], [4.473, 3.564, 11.562], [9.841, 7.28, 10.04], [0.556, 6.672, 5.565], [9.222, 0.418, 9.718], [8.369, 1.964, 14.793], [10.387, 0.167, 5.69], [2.803, 8.039, 6.069], [2.924, 4.26, 7.061], [8.088, 0.9, 10.789], [10.269, 0.291, 7.301], [4.402, 3.367, 21.508], [7.794, 1.586, 21.97], [5.428, 5.111, 22.958], [1.405, 3.289, 18.166], [1.154, 6.857, 23.935], [4.506, 6.783, 21.169], [8.558, 5.405, 18.309], [1.242, 6.677, 19.941], [5.389, 6.956, 19.06], [2.862, 1.747, 18.146], [1.206, 8.594, 17.266], [4.701, 7.546, 17.027], [8.839, 1.608, 23.713], [6.83, 10.274, 20.288], [3.881, 10.42, 17.39], [5.427, 1.61, 22.965], [7.625, 3.358, 24.059], [2.483, 8.609, 23.896], [6.316, 6.863, 22.34], [3.821, 3.566, 17.77], [-0.084, 5.216, 20.698], [1.154, 10.354, 23.938], [3.321, 8.733, 22.013], [6.317, 3.36, 22.34], [1.068, 3.427, 20.161], [7.623, 6.853, 24.055], [7.684, 4.06, 13.125], [7.056, 6.843, 20.346], [6.317, 10.309, 16.387], [10.002, 7.801, 19.75], [8.84, 5.109, 23.7], [8.844, 9.795, 14.784], [5.779, 3.188, 18.339], [2.479, 1.607, 23.886], [9.902, 3.351, 22.996], [5.78, 5.19, 18.373], [6.317, 10.361, 22.343], [7.779, 5.084, 22.009], [2.001, 6.935, 21.987], [7.622, 10.355, 24.066], [9.901, 6.856, 22.999], [9.901, 10.354, 23.008], [5.426, 8.61, 22.967], [0.114, 5.104, 24.772], [3.431, 5.074, 22.036], [3.374, 1.584, 22.02], [5.722, 10.354, 18.442], [8.55, 4.794, 20.129], [2.386, 4.998, 17.381], [6.856, 8.4, 18.296], [8.839, 8.609, 23.708], [8.196, 8.625, 19.866], [2.481, 5.11, 23.884], [2.395, 1.856, 20.165], [2.01, 10.317, 22.126], [1.927, 8.711, 19.747], [4.742, 1.573, 19.051], [3.27, 1.685, 15.745], [7.943, 8.84, 16.241], [4.402, 10.388, 21.52], [0.113, 1.609, 24.782], [8.274, 1.44, 19.986], [9.255, 7.235, 16.205], [1.159, 0.6, 18.215], [7.19, 1.468, 18.374], [1.153, 3.356, 23.933], [0.112, 8.603, 24.78], [7.85, 8.625, 21.948], [3.098, 8.584, 17.885], [2.428, 4.936, 20.213], [6.94, 3.362, 20.243], [1.907, 3.356, 22.111], [0.798, 5.099, 15.784], [4.373, 7.608, 14.034], [1.976, 1.802, 14.236], [9.525, 10.387, 20.077], [0.938, 10.231, 13.724], [5.082, 1.004, 15.403], [5.122, 6.601, 15.387], [6.758, 7.483, 15.384], [8.429, 4.394, 15.86], [3.04, 1.521, 12.616], [1.841, 5.526, 14.074], [0.325, 9.54, 18.661], [5.805, 4.879, 15.026], [5.84, 1.948, 14.042], [9.564, 2.973, 19.89], [3.228, 5.751, 15.685], [1.924, 3.319, 11.059], [0.424, 1.559, 15.27], [2.258, 3.587, 14.299], [9.085, 9.43, 17.834], [9.649, 5.576, 16.751], [0.329, 2.282, 12.851], [4.536, 8.859, 19.35], [7.116, 3.426, 14.832], [4.242, 10.139, 14.367], [9.59, 0.821, 13.98], [0.639, 5.825, 18.154], [3.048, 6.609, 18.566]]}, "run_times": ["melt and quench of 2 cells with the learned potential PET-MAD, 64 runs (172 atoms): 2,169 to 5,211 s each on 4 vCPUs (AMD EPYC, Intel Xeon).", "r²SCAN relaxation, 128 runs (172 atoms): 123 to 933 s each on 16 vCPUs (AMD EPYC, Intel Xeon).", "HSE06 single point, 4 runs (172 atoms): 501 to 856 s each on 16 vCPUs (AMD EPYC, Intel Xeon)."]}